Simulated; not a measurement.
{"formula": "Si", "space_group": "I-43m", "property": "electric field gradients and quadrupole couplings", "method": {"name": "r²SCAN", "program": "dft", "known_error": "In our tests on 74 crystals, 83 quadrupole couplings of various elements lay typically 10% from the measured ones, and within 25% four times in five, though small ones can be far off."}, "notes": ["The gradients are for atoms at rest. Vzz is the tensor's principal value of largest size. A site's number counts its element's sites in the structure's order.", "The remaining notes are on the crystal's structure and ground state.", "The gap in r²SCAN is typically 20 to 30% too narrow, by our tests."], "caution": "The crystal's structure or ground state is in some doubt; see the notes after the results.", "structure": {"cell": {"a": 10.061}, "sites": [["Si", "2a", 0, 0, 0], ["Si", "8c", 0.1357, 0.1357, 0.1357], ["Si", "12d", 0.25, 0.5, 0], ["Si", "24g", 0.0847, 0.0847, 0.3567]], "relaxed_in": "r²SCAN", "starting_structure": "a calculated one from the Alexandria database"}, "values": {"sites": {"Si1": {"Vzz_1e21_V_per_m2": 0.0}, "Si2": {"Vzz_1e21_V_per_m2": 0.48, "asymmetry": 0.0, "Vzz_axis": "along ⟨111⟩ (towards a neighbouring Si)"}, "Si3": {"Vzz_1e21_V_per_m2": -1.19, "asymmetry": 0.0, "Vzz_axis": "along ⟨100⟩"}, "Si4": {"Vzz_1e21_V_per_m2": -0.82, "asymmetry": 0.74, "Vzz_axis": "at 24° to its shortest bond (to Si)"}}}, "ground_state": {"method": "r²SCAN", "program": "dft", "energy_above_hull_meV_per_atom": 108, "magnetic_order": "none"}, "notes_on_the_results": {"notes": ["By Löwdin's projections, Si2's p orbital along the axis of Vzz holds 0.94 electrons, and the two across it 0.94 each on average; Si3's p orbital along the axis of Vzz holds 0.92 electrons, and the two across it 0.93 each on average; Si4's p orbital along the axis of Vzz holds 0.92 electrons, and the two across it 0.93 each on average. These counts move charge from anions to cations, so they compare only between sites with like neighbours, and to about 0.03 electron. In our tests an imbalance of under 0.2 electron followed the gradient poorly.", "The remaining notes are on the crystal's structure and ground state.", "Another structure of this formula, a measured one (COD 4104917) in space group Fd-3m, lies 108 meV per atom below the crystal."]}, "run_times": {"this_property": ["r²SCAN single point with electric field gradients (23 atoms, 5×5×5 k-mesh): 13 s on 4 vCPUs (AMD EPYC).", "r²SCAN single point (23 atoms, 5×5×5 k-mesh): 14 s on 4 vCPUs (AMD EPYC).", "Together these used 1.8 vCPU-minutes."]}}